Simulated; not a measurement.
{"property": "formation energy and charge levels of a defect in a 2D semiconductor or insulator", "host": "monolayer WTe₂ (2H)", "formula": "WTe2", "defect": "an adatom of W", "symbol": "W_ad", "series": ["Adatoms on monolayer WTe₂, with what is put in changing", "Monolayers with W as an adatom, with the host changing"], "method": "Plane-wave PAW DFT in our DFT code, on a free-standing monolayer that repeats only in its plane, with no symmetry and no vibrations. r²SCAN+rVV10 made 147 rough relaxations in a cell of 36 sites at one k-point, from different sites, remade bonds, random moves and net spins, and from the lowest neutral shapes among 120 relaxations in the learned potential PET-MAD and in another. r²SCAN+rVV10 relaxed the lowest few at each charge in the main cell of 108 sites at Γ, and HSE06, which has no dispersion here, relaxed the lowest few of those, and each charge's shape at the next. r²SCAN+rVV10 also tried HSE06's lowest. rev-vdW-DF2 relaxed only r²SCAN+rVV10's lowest, or failing that HSE06's. Each of these three functionals has its own lattice, which is held. Forces were brought under 0.025 eV/Å. The charges from −2 to +2 were tried. The screened hybrid is a single point on HSE06's structure. It is r²SCAN with a share of exact exchange that follows the sheet's calculated screening, from 5% at short range to 100% at long range. Spin–orbit coupling is only in the values that name it, which are single points with any moment along the normal. Each listed charge's lowest state in the main cell was tested by our DFT code's search for lower electronic states. A charged cell is corrected to a lone defect by our own form of the dielectric-slab correction (after Komsa and others, Phys. Rev. X 4, 031044), with r²SCAN+rVV10's static polarisabilities and the far atoms' potentials.", "lab_check_and_known_error": "This kind missed its lab check for levels, sites and ionisation energies, and passed it for the type of doping. The levels were measured by tunnelling in Mo and W dichalcogenides on substrates, while these sheets are free, and are themselves uncertain by 0.1 to 0.35 eV. With spin–orbit shifts added, HSE06's one-electron levels missed 21 measured depths by 0.30 eV on average (14% of the gap, against a mark of 10%), mostly by being shallower, and ordered 87% of clearly different pairs rightly. Its charge transition levels missed 12 by 0.29 eV (15%), the screened hybrid's by 0.27 (14%), and both ordered only 55% rightly. HSE06 had the measured type of doping in 24 of 26 cases, and the site, shape or spin in 10 of 14, some of them measured on thicker crystals, and two hosts' ionisation energies missed by 3% on average. Before doubtful measurements were set aside those were 25 of 29, 10 of 15 and, for three hosts, 6%. No formation energy was checked against a measurement. In r²SCAN+rVV10, and mostly in Mo and W dichalcogenides, a cell about twice as large moved formation energies and levels by 0.02 eV on average (under 1% of the mean energy or gap), though a shallow carrier's can move by 0.2. In that functional VASP repeated 49 formation energies to 0.02 eV on average (0.7% of their mean size), and 99 levels to under 0.01 eV (0.3% of the gap). In 59 cases from across this kind, a search with three times the starts found an HSE06 state that was over 0.1 eV lower (4% of a typical gap) at 10 of 195 charges, by up to 0.85 eV, though at none in a Mo or W dichalcogenide.", "definitions": "A defect counts as named while its guests stay near their sites and no other atom leaves its own by most of a bond. Other defects of the same atoms, such as swaps, weren't searched in full. Charge transition levels are thermodynamic, between the lowest shapes and spins found at each charge, and include the weakly screened energy of charging a sheet in vacuum. Of the band gaps, only the screened hybrid's and G₀W₀'s have that energy too, so a level just beyond another method's edge (a negative depth) can be inside a free sheet's gap. The screened hybrid's depths can be a few tenths of an eV too large, as its gap is mostly wider than G₀W₀'s and lacks spin–orbit coupling. A substrate or a dielectric would narrow the gap, and make donors and acceptors shallower. A carrier spreads over the cell if its mean weight on the outer half of the atoms is over 60% of that on all. A charge that is only such a carrier isn't counted, and a method that doesn't hold a charge has no value for its levels. A defect that is positive at mid-gap acts as a donor, and one that is negative as an acceptor, while a neutral one may still be a deep trap. There two charges are given where a level lies within 0.1 eV, and a neutral defect's spread carrier counts as given up. The screening length is 2π times the in-plane polarisability. One-electron levels are Kohn–Sham eigenvalues above that method's valence band, aligned by the far atoms with no charge correction. They're among the ten bands on either side of the last filled one, less those that spread over the cell. Without spin or spin–orbit coupling each holds two electrons. HSE06's solid reservoirs have r²SCAN+rVV10's cells, which are scaled to its own minimum unless they hold layers, chains or molecules. In a limit that is rich in one of the host's elements, the monolayer sets the other's, and no further compound is considered. A method in which the monolayer is unstable against its elements has no such limits. Heights count from the bent sheet, and nearest atoms are in Å from the defect's middle, with z along the normal. Moments are Hirshfeld's. A small v is a vacancy.", "notes": ["This semiconducting 2H form of WTe₂ is metastable. In r²SCAN+rVV10 the 1T′ monolayer is 0.12 eV lower for each formula unit.", "In HSE06 and r²SCAN+rVV10 neutral W_ad is metastable, since the same atoms are lower as another defect, which is described at the end. No barrier between them was calculated, and no other neutral value is of that form.", "W_ad(-1) has opposed moments in HSE06, which favours them, so it may be a broken-symmetry stand-in for the true spin state.", "In HSE06 the level to the charge +2 lies well inside the valence band, and isn't listed.", "At the charge -1 the atoms ended as another defect than HSE06's, or didn't settle, in r²SCAN+rVV10, rev-vdW-DF2 and r²SCAN+rVV10 with spin–orbit coupling, so those values are left out.", "In HSE06 the level to the charge -2 lies well inside the conduction band, and isn't listed.", "In the screened hybrid the charge -1 is stable over less than 0.15 eV, which is within the method's error."], "host_values": {"lattice_constants_Å": {"HSE06": [3.52], "r²SCAN+rVV10": [3.538], "rev-vdW-DF2": [3.541]}, "bonds_in_HSE06_Å": {"W–Te": [2.71]}, "band_gap_eV": {"HSE06": 1.53, "screened hybrid": 1.9, "r²SCAN+rVV10": 1.18, "rev-vdW-DF2": 1.1, "r²SCAN+rVV10 with spin–orbit coupling": 0.86, "G₀W₀ from r²SCAN, on HSE06's structure": 1.71}, "valence_band_from_the_vacuum_eV": {"HSE06": -5.0, "screened hybrid": -5.2, "r²SCAN+rVV10": -4.88, "rev-vdW-DF2": -4.9, "r²SCAN+rVV10 with spin–orbit coupling": -4.59}, "static_screening_length_in_r²SCAN+rVV10_Å": 61.4, "carriers_trapped_by_the_perfect_sheet": {"about": "In the same cells and methods, the sheet with no defect was searched for a pair of holes or of electrons that traps itself, from joined atoms and broken bonds, and in HSE06 for a single carrier, from a few distortions. A positive depth means that they are lower trapped than in the band, and a negative one that the state is metastable. No barrier to trapping was calculated, and none of this was checked against a measurement.", "states": [{"carriers": "an electron", "structure_in_HSE06": "No bond is made or broken. The largest moment is 0.49 μB, on W.", "transition": "(0/-1)", "below_the_conduction_band_eV": {"HSE06": -0.28, "screened hybrid": -0.08}}]}, "formation_energy_eV_per_formula_unit": {"HSE06": -0.39, "r²SCAN+rVV10": 0.01, "rev-vdW-DF2": 0.06}}, "formation_energy_when_neutral_eV": {"caution": "Some of these results are doubtful; see the notes after them.", "from bcc W": {"HSE06": 6.82, "r²SCAN+rVV10": 6.98, "rev-vdW-DF2": 7.25}, "W-rich": {"HSE06": 6.82}, "Te-rich": {"HSE06": 7.21}, "notes_on_the_results": {"caution": ["At the charge 0 the same atoms were 4.5 eV lower as another defect, in HSE06, which isn't counted."]}}, "energy_released_as_the_free_neutral_atom_joins_the_sheet_eV": {"HSE06": 0.84, "r²SCAN+rVV10": 1.38, "rev-vdW-DF2": 1.48}, "charge_with_the_Fermi_level_at_mid_gap": {"HSE06": "0", "screened hybrid": "0"}, "charges_stable_within_the_gap": {"HSE06": [1, 0], "screened hybrid": [1, 0, -1]}, "charge_transition_levels": [{"transition": "(+1/0)", "caution": "Some of these results are doubtful; see the notes after them.", "from_the_vacuum_eV": {"HSE06": -4.59, "screened hybrid": -4.72, "r²SCAN+rVV10": -4.71, "rev-vdW-DF2": -4.63, "r²SCAN+rVV10 with spin–orbit coupling": -4.67}, "above_the_valence_band_eV": {"HSE06": 0.4, "screened hybrid": 0.48, "r²SCAN+rVV10": 0.17, "rev-vdW-DF2": 0.27, "r²SCAN+rVV10 with spin–orbit coupling": -0.08}, "below_the_conduction_band_eV": {"HSE06": 1.12, "screened hybrid": 1.42, "r²SCAN+rVV10": 1.0, "rev-vdW-DF2": 0.83, "r²SCAN+rVV10 with spin–orbit coupling": 0.94}, "notes_on_the_results": {"caution": ["At the charge +1 the same atoms were 3.8 eV lower as another defect, in r²SCAN+rVV10, which isn't counted. At the charge 0 the same atoms were 4.5 eV lower as another defect, in HSE06, which isn't counted."]}}, {"transition": "(0/-1)", "caution": "Some of these results are doubtful; see the notes after them.", "from_the_vacuum_eV": {"HSE06": -3.29, "screened hybrid": -3.31}, "above_the_valence_band_eV": {"HSE06": 1.7, "screened hybrid": 1.89}, "below_the_conduction_band_eV": {"HSE06": -0.18, "screened hybrid": 0.01}, "notes_on_the_results": {"caution": ["In HSE06 and the screened hybrid the perfect sheet's own level for trapped electrons is deeper than this one or within 0.2 eV of it, so in this step the defect holds them little better, if at all. At the charge 0 the same atoms were 4.5 eV lower as another defect, in HSE06, which isn't counted. At the charge -1 the same atoms were 3.5 eV lower as another defect, in HSE06, which isn't counted."]}}], "agreement_of_the_methods": "HSE06, r²SCAN+rVV10 and rev-vdW-DF2 agree on the sign of the formation energy from the elements, and span 0.43 eV, or 6% of the largest. HSE06 and screened hybrid agree on its charge at mid-gap. From the vacuum, the 4 functionals' (+1/0) levels span 0.13 eV, or 9% of HSE06's gap. From the vacuum, the 2 functionals' (0/-1) levels span 0.02 eV, or 1% of HSE06's gap.", "states": [{"charge": 1, "method": "HSE06", "net_spin_μB": 5, "structure": "One W lies 1.44 Å beyond the sheet's outer plane of atoms, in line with a site of W along the normal, with 3 Te at 2.66 Å and 1 W at 3.11 Å.", "largest_moments_μB": ["W 3.62", "Te 0.16", "Te 0.16", "Te 0.16", "W 0.14", "W 0.11", "W 0.11"], "Bader_charges_e": ["W +0.50"], "one_electron_levels_in_the_gap_eV": {"HSE06": ["1.00: up, empty, 83% on W, 17% on Te", "1.30: down, empty, 74% on W, 26% on Te"], "r²SCAN+rVV10 with spin–orbit coupling": ["0.34: empty", "0.66: empty", "0.77: empty"]}, "charge_correction_eV": 0.74, "nearest_atoms": ["W 0.00 0.00 3.33", "Te -1.93 -1.12 1.89", "Te 0.00 2.23 1.89", "Te 1.94 -1.12 1.89", "W 0.00 0.00 0.22"], "next_states_found": [{"higher_by_eV": {"HSE06": 0.4}, "net_spin_μB": 3, "structure": "One W lies 0.86 Å beyond the sheet's outer plane of atoms, in line with a site of W along the normal, with 3 Te at 2.52 and 2.63 (×2) Å and 1 W at 2.60 Å. Of the host's atoms, these have drawn apart: Te–W from 2.71 to 3.58 Å. The sheet bends by 0.2 Å across the cell."}]}, {"charge": 0, "method": "HSE06", "net_spin_μB": 6, "structure": "One W lies 1.89 Å beyond the sheet's outer plane of atoms, in line with a site of W along the normal, with 3 Te at 2.82 Å and 1 W at 3.64 Å.", "largest_moments_μB": ["W 4.59", "W 0.24", "Te 0.15", "Te 0.15", "Te 0.15", "W 0.09", "W 0.09"], "Bader_charges_e": ["W +0.19"], "one_electron_levels_in_the_gap_eV": {"HSE06": ["0.10: up, filled, 82% on W, 18% on Te", "0.38 (×2): up, filled, 80% on W, 20% on Te", "0.47: up, filled, 75% on W, 25% on Te"], "r²SCAN+rVV10 with spin–orbit coupling": ["0.06: filled", "0.10: filled", "0.17 (×2): filled"]}, "nearest_atoms": ["W 0.00 0.00 3.72", "Te 0.00 2.10 1.85", "Te 1.82 -1.05 1.85", "Te -1.82 -1.05 1.85", "W 0.00 0.00 0.08"], "next_states_found": [{"higher_by_eV": {"HSE06": 0.09}, "net_spin_μB": 6, "structure": "One W lies 2.18 Å beyond the sheet's outer plane of atoms, in a hollow, with 3 Te at 2.97 Å."}, {"higher_by_eV": {"HSE06": 0.41}, "net_spin_μB": 4, "structure": "One W lies 1.27 Å beyond the sheet's outer plane of atoms, in line with a site of W along the normal, with 3 Te at 2.62 Å and 1 W at 2.86 Å."}]}, {"charge": -1, "method": "HSE06", "net_spin_μB": 5, "structure": "One W lies 1.74 Å beyond the sheet's outer plane of atoms, in line with a site of W along the normal, with 3 Te at 2.77 Å and 1 W at 3.47 Å.", "largest_moments_μB": ["W 4.47", "W -0.54", "W 0.27", "Te 0.16", "Te 0.15", "W 0.14", "Te 0.14"], "Bader_charges_e": ["W +0.15"], "one_electron_levels_in_the_gap_eV": {"HSE06": ["0.14: up, filled, 71% on W, 29% on Te", "0.28: up, filled, 78% on W, 22% on Te", "0.39: up, filled, 79% on W, 21% on Te", "0.45: up, filled, 78% on W, 22% on Te", "0.61: up, filled, 76% on W, 24% on Te", "0.87: down, filled, 73% on W, 27% on Te"]}, "charge_correction_eV": 0.73, "nearest_atoms": ["W 0.00 0.00 3.59", "Te 0.05 2.16 1.86", "Te -1.81 -1.05 1.78", "Te 1.92 -1.04 1.89", "W 0.11 0.03 0.12"], "next_states_found": [{"higher_by_eV": {"HSE06": 0.28}, "net_spin_μB": 3, "structure": "One W lies 1.20 Å beyond the sheet's outer plane of atoms, in line with a site of W along the normal, with 3 Te at 2.54 (×2) and 2.58 Å and 1 W at 2.83 Å."}]}], "lowest_neutral_shapes_of_the_search": [{"method": "r²SCAN+rVV10, roughly, in the small cell", "above_the_lowest_eV": 0.0, "net_spin_μB": 6, "structure": "One W lies 1.79 Å beyond the sheet's outer plane of atoms, in line with a site of W along the normal, with 3 Te at 2.77 Å and 1 W at 3.54 Å."}, {"method": "r²SCAN+rVV10, roughly, in the small cell", "above_the_lowest_eV": 0.15, "net_spin_μB": 6, "structure": "One W lies 2.09 Å beyond the sheet's outer plane of atoms, in a hollow, with 3 Te at 2.92 (×2) and 2.93 Å."}, {"method": "r²SCAN+rVV10, roughly, in the small cell", "above_the_lowest_eV": 0.26, "net_spin_μB": 4, "structure": "One W lies 1.22 Å beyond the sheet's outer plane of atoms, in line with a site of W along the normal, with 3 Te at 2.63 (×2) and 2.65 Å and 1 W at 2.94 Å. Of the host's atoms, these have drawn together: W–W from 3.54 to 2.83 Å (×2), W–W from 3.54 to 2.91 Å, W–W from 3.54 to 2.93 Å (×2), W–W from 3.54 to 2.96 Å (×2) and W–W from 3.54 to 3.01 Å (×2)."}, {"method": "r²SCAN+rVV10, roughly, in the small cell", "above_the_lowest_eV": 0.34, "net_spin_μB": 2, "structure": "One W lies 0.69 Å beyond the sheet's outer plane of atoms, in line with a site of W along the normal, with 1 W at 2.49 Å and 3 Te at 2.51, 2.56 and 2.60 Å. Of the host's atoms, these have drawn together: Te–Te from 3.54 to 3.16 Å and W–W from 3.54 to 3.15 Å. Of the host's atoms, these have drawn apart: Te–W from 2.72 to 3.66 Å."}], "the_same_neutral_atoms_as_another_defect": {"lower_by_eV": {"HSE06": 4.48, "r²SCAN+rVV10": 4.55}, "method": "HSE06", "net_spin_μB": 0, "structure": "One W lies in the sheet's middle plane, in a hollow, with 3 W at 2.61, 2.64 and 2.82 Å and 6 Te at 2.69 (×2), 2.74 (×2) and 2.85 (×2) Å. One W lies in the sheet's middle plane, in a hollow, with 3 W at 2.61, 2.64 and 2.82 Å and 6 Te at 2.69 (×2), 2.74 (×2) and 2.85 (×2) Å. A site of W is empty, and around it Te–Te is 3.50 (×2), 3.54 (×2), 3.73 and 3.87 (×4) Å, against 3.52 and 3.59 Å in the perfect sheet."}, "run_times": ["r²SCAN+rVV10 single point in our DFT code (36 atoms): 15 s on 4 vCPUs (AMD EPYC).", "r²SCAN+rVV10 rough relaxations of the search, up to eight in turn, in our DFT code, 27 runs (37 atoms): 95 to 5,462 s each on 4 vCPUs (AMD EPYC, Intel Xeon).", "relaxations with a learned potential, and not DFT (37 atoms): 8 s on one shared H100.", "relaxations with the learned potential PET-MAD, and not DFT (37 atoms): 251 s on 16 vCPUs (AMD EPYC).", "r²SCAN+rVV10 single point in our DFT code, 7 runs (108 to 109 atoms): 45 to 285 s each on 16 vCPUs (AMD EPYC, Intel Xeon).", "r²SCAN+rVV10 relaxation in our DFT code, 20 runs (109 atoms): 94 to 1,513 s each on 16 vCPUs (AMD EPYC, Intel Xeon).", "HSE06 single point in our DFT code (108 atoms): 13 s on one H100.", "HSE06 relaxation in our DFT code, 17 runs (109 atoms): 11 to 109 s each on one H200.", "HSE06 relaxation in our DFT code, 5 runs (109 atoms): 1,157 to 8,055 s each on 16 vCPUs (AMD EPYC, Intel Xeon).", "r²SCAN+rVV10 search for a lower electronic state in our DFT code, 7 runs (109 atoms): 325 to 712 s each on 16 vCPUs (AMD EPYC, Intel Xeon).", "HSE06 search for a lower electronic state in our DFT code, 4 runs (109 atoms): 41 to 57 s each on one H200.", "HSE06 relaxation in our DFT code, 2 runs (109 atoms): 19 to 45 s each on one H100.", "screened hybrid single point in our DFT code (108 atoms): 33 s on one H200.", "screened hybrid single point with a search for a lower electronic state in our DFT code, 3 runs (109 atoms): 122 to 142 s each on one H200.", "rev-vdW-DF2 single point in our DFT code (108 atoms): 26 s on 16 vCPUs (AMD EPYC).", "rev-vdW-DF2 relaxation with a search for a lower electronic state in our DFT code, 5 runs (109 atoms): 188 to 912 s each on 16 vCPUs (AMD EPYC, Intel Xeon).", "r²SCAN+rVV10 spin–orbit single point in our DFT code (108 atoms): 17 s on one H200.", "r²SCAN+rVV10 spin–orbit single point with a search for a lower electronic state in our DFT code, 4 runs (109 atoms): 52 to 68 s each on one H200.", "HSE06 search for a lower electronic state in our DFT code, 3 runs (109 atoms): 47 to 76 s each on one H100.", "screened hybrid single point with a search for a lower electronic state in our DFT code, 2 runs (109 atoms): 155 to 189 s each on one H100.", "r²SCAN+rVV10 spin–orbit single point with a search for a lower electronic state in our DFT code (109 atoms): 63 s on one H100."]}